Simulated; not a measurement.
{"formula": "PdRh2Te6", "space_group": "P-31m", "property": "relaxed structure and formation energy", "method": {"name": "r²SCAN+rVV10", "program": "dft", "known_error": "On layered crystals in our tests, it missed measured formation enthalpies by 0.08 eV per atom and volumes by 1.9% on average. Its competing phases and elements may have used any of our builds. Put on one zero, their energies agreed within 0.13 meV per atom in nine of ten, but about one magnetic run in fifty ended in another state."}, "notes": ["A learned potential took the relaxation's first steps, and DFT finished it. No distortion of lower symmetry was looked for, except any that an order of spins or orbitals brings, so the crystal may be unstable against one.", "The values with spin–orbit coupling rest on a further run, with no atom moved. All the others leave it out.", "The hull is built from a list of measured and predicted phases of these elements, in the same method. Most of those were relaxed by a learned potential and then loosely by DFT, which in a few left the potential's cell as it was.", "In our tests the cohesive energies of 22 transition metals missed by 0.4 eV per atom on average, and a compound carries its elements' errors in proportion.", "The states at the Fermi level are averaged over about 0.1 eV.", "The formation energy is relative to fcc Pd (ferromagnetic in r²SCAN+rVV10, unlike the real metal; the moments lower that metal by about 10 meV per Pd atom), fcc Rh and trigonal Te.", "Our list of phases has no other structure of this formula, so none was compared."], "structure": {"cell": {"a": 6.895, "c": 5.283}, "sites": [["Pd", "1a", 0, 0, 0], ["Rh", "2c", "1/3", "2/3", 0], ["Te", "6k", 0.3404, 0, 0.2558]], "relaxed_in": "r²SCAN+rVV10", "before_relaxation": {"source": "a calculated one from the Alexandria database", "space_group": "P-31m", "cell": {"a": 6.974, "c": 5.303}, "sites": [["Pd", "1a", 0, 0, 0], ["Rh", "2c", "1/3", "2/3", 0], ["Te", "6k", 0.3409, 0, 0.2555]]}}, "values": {"formation_energy_eV_per_atom": -0.427, "energy_above_hull_meV_per_atom": 9, "cohesive_energy_eV_per_atom": 3.88, "band_gap_eV": 0.0, "states_at_fermi_level_per_eV_per_atom": 0.4, "unenhanced_sommerfeld_coefficient_mJ_per_K2_per_mol_of_atoms": 0.94, "density_g_per_cm3": 8.23, "volume_Å3_per_atom": 24.17, "magnetic_order": "none", "formation_energy_with_spin_orbit_eV_per_atom": -0.424, "band_gap_with_spin_orbit_eV": 0.0, "states_at_fermi_level_with_spin_orbit_per_eV_per_atom": 0.4, "dimensions_of_bonding": 2, "is_polar": false, "nearest_neighbours_Å": {"Rh–Te": 2.65, "Pd–Te": 2.71}, "neighbours": {"Pd": "6 Te at 2.71 Å [PdTe₆ octahedron, angles 83 to 97°]", "Rh": "6 Te at 2.65 Å [RhTe₆ octahedron, angles 82 to 96°]", "Te": "2 Rh at 2.65 Å and 1 Pd at 2.71 Å"}, "shortest_distances_of_other_pairs_Å": {"Pd–Rh": 3.98, "Rh–Rh": 3.98}, "lowest_mixture_of_other_formulas": [{"formula": "RhTe2", "space_group": "C2/m", "share_of_atoms": 0.667, "formation_energy_eV_per_atom": -0.479, "structure_is_by_analogy": true}, {"formula": "PdTe2", "space_group": "P-3m1", "share_of_atoms": 0.333, "formation_energy_eV_per_atom": -0.349, "structure_is_from": "the Materials Project"}], "energy_above_that_mixture_meV_per_atom": 9}, "notes_on_the_results": {"notes": ["Through its 6 Te, Pd shares edges with 6 Rh. Through its 6 Te, Rh shares edges with 3 Pd and 3 Rh.", "The strongest bonds, judged by their lengths, form layers, and the shortest contact between those is Te–Te at 3.39 Å.", "The RhTe₂ in the mixture lies 24 meV per atom below a measured form, which is in space group Pa-3 (COD 4124648).", "No lower state came from starting with parallel or opposed spins."]}, "run_times": {"relaxation_and_ground_state": ["The learned potential PET-MAD, first guess at the structure, which DFT may not use (9 atoms): 13 s on 4 vCPUs (AMD EPYC).", "r²SCAN+rVV10 single point, 8 runs (9 atoms): from 11 s (200 k-points, light settings) to 24 s (175 k-points, spin-polarised, light settings) on 4 vCPUs, summing to 2.2 min.", "r²SCAN+rVV10 single point, 4 runs (18 atoms, spin-polarised, light settings): from 13 s (100 k-points) to 22 s (96 k-points) on 16 vCPUs (AMD EPYC), summing to 71 s.", "r²SCAN+rVV10 relaxation, 2 runs (9 atoms): 13 s (490 k-points, 5 steps) and 15 s (162 k-points, 7 steps) on 16 vCPUs (AMD EPYC).", "r²SCAN+rVV10 single point with band energies (9 atoms, 288 k-points, bands at 157 k-points): 10 s on 16 vCPUs (AMD EPYC).", "r²SCAN+rVV10 single point with density of states (9 atoms, 96 k-points, 768-point k-mesh for the density of states): 12 s on 16 vCPUs (AMD EPYC).", "r²SCAN+rVV10+SOC single point with density of states (9 atoms, 96 k-points, 768-point k-mesh for the density of states): 25 s on 16 vCPUs (AMD EPYC).", "Together these used 49 vCPU-minutes."]}}